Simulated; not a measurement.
{"series": "Interstitial H in the middle of the oxide, for amorphous Ta₂O₅ between electrodes, by the electrode", "what_changes": "the electrode", "about": "These values are gathered from the members' own records, and the series may have further members that aren't given here. A pair of members is compared in the methods that have both. The methods disagree on it if two put it in opposite orders, each by more than any stated margin, and it's otherwise too close to tell if one is within that margin. Signs are counted likewise. A percentage is null where the mean size is within the margin. Agreement between methods doesn't show that they're right.", "quantities": [{"quantity": "the formation energy at the electrode's Fermi level, with atoms from their elements, in eV", "methods_and_checks": ["Plane-wave PAW DFT, with waves that fade out about a cutoff of 510 eV and end at 561, a shifted 2×2×1 k-mesh and 0.2 eV of Gaussian smearing, extrapolated to none. The meta-GGA r²SCAN relaxed all the atoms, and so did the screened hybrid HSE06 for a defect that was put over 3.5 Å into the oxide. The other values, with the meta-GGA LAK's and the GGA PBEsol's, are single points on r²SCAN's structures. Each functional's last run had a search for lower electronic states, and a free spin unless a note says otherwise. A hybrid gives the oxide the widest gap of these, and is the least suited to the metal. Against 10 measured barriers for electrons, in stacks with stoichiometric interfaces, HSE06 was 1.34 eV off on average (42% of their size), mostly too low. That failed our check, as it did no better between like cases than predicting no change. Against 8 measured barriers for electrons, in stacks with oxidised interfaces, HSE06 was 0.80 eV off on average (25% of their size), mostly too low. That failed our check, as it did no better between like cases than predicting no change. A defect's shift of the barrier had the measured sign in 9 of 9 cases in HSE06, as a median over sites, though 7 of those medians were under 0.1 eV. No formation energy or size of a shift was checked. The members also differ in their sites' own bonding. Each stack has its own density, of 6 to 11 × 10¹³ defects per cm², and no energy is corrected to a lone defect."], "members": [{"member": "TiN(001) with 5.2 more O per nm², 10.4 Å from the electrode's outer plane at interface 2, in the amorphous Ta₂O₅", "note": "Its charge state is +1 in HSE06, LAK and r²SCAN. In HSE06 the bonding also changed over 5 Å from the defect (O200–Ta254), which is particular to this model, and the bands' shifts include that dipole.", "HSE06": -0.12, "LAK": 0.01, "r²SCAN": -0.11}, {"member": "TiN(001), 5.7 Å from the electrode's outer plane at interface 1, in the amorphous Ta₂O₅", "note": "Its charge state is −1 in HSE06, LAK and r²SCAN. In HSE06 and r²SCAN the bonding also changed over 5 Å from the defect (O214–Ta228), which is particular to this model, and the bands' shifts include that dipole. In LAK and r²SCAN the oxide's inner atoms hold a little charge at the Fermi level, in the tails of the electrode's states or in states of their own.", "HSE06": 0.18, "LAK": 0.26, "r²SCAN": 0.26}], "agreement": {"margin": 0.05, "all methods": {"on_each_member's_sign": {"agree": 1, "disagree": 0, "too_close_to_tell": 1}, "on_each_pair's_order": {"agree": 1, "disagree": 0}}, "LAK against HSE06": {"on_each_member's_sign": {"agree": 1, "disagree": 0, "too_close_to_tell": 1}, "on_each_pair's_order": {"agree": 1, "disagree": 0}, "mean_difference": 0.105, "mean_absolute_difference_as_percent_of_the_mean_size": 70.0, "mean_absolute_difference_in_changes_between_members_as_percent_of_their_mean_size": 16.7}, "r²SCAN against HSE06": {"on_each_member's_sign": {"agree": 2, "disagree": 0}, "on_each_pair's_order": {"agree": 1, "disagree": 0}, "mean_difference": 0.045, "mean_absolute_difference_as_percent_of_the_mean_size": 30.0, "mean_absolute_difference_in_changes_between_members_as_percent_of_their_mean_size": 23.3}}}]}